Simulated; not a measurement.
{"formula": "Rh5InAl4", "space_group": "P4/mmm", "property": "phonon-limited electrical resistivity", "method": {"name": "Harmonic phonons and their coupling to the electrons by linear response in r²SCAN, without spin–orbit coupling, and then the Boltzmann equation, whose result our own script scales to the converged plasma energy", "program": "dft", "known_error": "In our tests it gave 0.35 to 1.6 times the measured resistivities of 37 compounds, and typically 0.85 times."}, "notes": ["In and Al are ordered here on sites with like surroundings, over which a real sample may mix them at random. The resistivity is the ordered model's. Scattering by disorder is left out, and can far outweigh the phonons', so the disordered alloy's may be many times higher.", "The mesh of phonons stands for a supercell 12 Å wide. The electrons' smearing of 0.4 eV, with which the phonons were calculated, can hide a weak charge-density wave. For the sums over the Fermi surface, the phonons and their coupling were interpolated onto a much denser mesh.", "The resistivity that is given without an axis is the inverse of the conductivity's mean over directions, the mean free path is a mean too, and the plasma energy a root mean square.", "In our tests on 20 superconductors, λ in r²SCAN was typically 1.5 times the value inferred from experiment."], "values": {"resistivity_300K_microohm_cm": 6.5, "resistivity_by_axis_300K_microohm_cm": {"a": 6.2, "c": 7.0}, "resistivity_rise_300K_percent_per_K": 0.38, "resistivity_77K_microohm_cm": 0.85, "resistivity_of_8nm_wire_along_best_of_three_axes_300K_microohm_cm": 36, "current_weighted_mean_free_path_300K_nm": 39, "drude_lifetime_300K_fs": 35, "electronic_thermal_conductivity_by_wiedemann_franz_300K_W_per_m_K": 110, "plasma_energy_eV": 4.6, "plasma_energy_by_axis_eV": {"a": 4.7, "c": 4.6}, "root_mean_square_fermi_speed_1e6_m_per_s": 0.65, "states_of_both_spins_at_fermi_level_per_eV_per_atom": 0.27, "electron_phonon_coupling_lambda": 0.17, "transport_electron_phonon_coupling": 0.14, "phonon_energy_below_which_half_of_the_transport_coupling_lies_meV": 19, "phonon_energy_below_which_half_of_the_resistivity_at_77K_lies_meV": 17}, "structure": {"cell": {"a": 2.971, "c": 15.715}, "sites": [["Rh", "1a", 0, 0, 0], ["Rh", "2g", 0, 0, 0.1892], ["Rh", "2g", 0, 0, 0.3791], ["In", "1d", 0.5, 0.5, 0.5], ["Al", "2h", 0.5, 0.5, 0.0958], ["Al", "2h", 0.5, 0.5, 0.2881]], "relaxed_in": "r²SCAN", "starting_structure": "a calculated one from the Alexandria database"}, "ground_state": {"method": "r²SCAN", "program": "dft", "energy_above_hull_meV_per_atom": 4, "magnetic_order": "none"}, "notes_on_the_results": {"notes": ["In μΩ cm, the resistivity is 1207 times the transport coupling, λ_tr, over the square of the plasma energy in eV, times 0.93 for how fully 300 K excites the phonons, and times 0.88 for the rest: the current favours the states that scatter least, and the bands change within kT of the Fermi level. The rise with temperature and the value at 77 K are by Ziman's formula, which at 77 K lay 10 to 80% above the full Boltzmann equation in our tests.", "The wire is a square one along c, the best of three directions at right angles, whose walls scatter every electron diffusely. Wires in other directions may differ: in our two tests on cubic metals, they gave up to 7% more in NiAl, and about twice as much in ReO₃.", "The mean free path isn't scaled to the converged plasma energy, and its convergence with the mesh for the Fermi surface wasn't checked. With an eighth of the points on the mesh for the Fermi surface, the resistivity comes out within 1%, and the wire's differs by 2%. The density of states on the mesh for the Fermi surface is 5% above the converged one, so λ is probably about as much too high. The figure that is given for the states at the Fermi level is the converged one, and not the mesh's. The phonons' own mesh wasn't refined. At q = (0, 0, 0.5), q = (0.5, 0, 0.5) and q = (0.5, 0.5, 0.5) in the reciprocal axes of the cell that is given, where a distortion would double the primitive cell, the phonons are merely interpolated, so an instability there could be missed."]}, "run_times": {"this_property": ["r²SCAN single point, 2 runs (10 atoms): 5 s (64 k-points) and 12 s (676 k-points) on 4 vCPUs (Intel Xeon).", "r²SCAN relaxation (10 atoms, 324 k-points, 4 steps): 7 s on 16 vCPUs (Intel Xeon).", "r²SCAN DFPT electron–phonon coupling with its ground state, Boltzmann resistivity and Eliashberg equations (10 atoms, 432 k-points, 16-point q-mesh, 8,192-point fine k- and q-mesh): 16 min on 60 vCPUs (Intel Xeon).", "Together these used 17 vCPU-hours."]}}